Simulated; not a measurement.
{"formula": "Cd2(BO3)(OH)·H2O", "space_group": "P1", "property": "spin–orbit splittings at the band edges", "method": {"name": "r²SCAN with spin–orbit coupling", "program": "dft", "known_error": "In our tests on 11 semiconductors with no atom heavier than tellurium, r²SCAN's split-off energies were typically 5% under the measured ones (in Carrier and Wei, arXiv:cond-mat/0403409), while its gaps are usually too narrow, and its spin splittings have had only one test against measurement (Sakano et al., arXiv:1205.3005)."}, "notes": ["The bands, and so the gap, were made self-consistent with spin–orbit coupling, with no atom moved.", "Coordinates of k are in the reciprocal axes of the conventional cell.", "The remaining notes are on the crystal's structure and ground state.", "The gap of an oxide of Zn, Cd, In or tetravalent Sn in r²SCAN is often half the real one."], "structure": {"cell": {"a": 4.855, "b": 5.055, "c": 5.656, "alpha": 74.99, "beta": 77.96, "gamma": 61.41}, "sites": [["Cd", "1a", 0, 0, 0], ["Cd", "1a", 0.3796, 0.4028, 0.5954], ["H", "1a", 0.0328, 0.0057, 0.4719], ["H", "1a", 0.3126, 0.3571, 0.1164], ["H", "1a", 0.3953, 0.0465, 0.2924], ["B", "1a", 0.7455, 0.6543, 0.8078], ["O", "1a", 0.0086, 0.5996, 0.9126], ["O", "1a", 0.1799, 0.8729, 0.3602], ["O", "1a", 0.4671, 0.2136, 0.2344], ["O", "1a", 0.4817, 0.9271, 0.7942], ["O", "1a", 0.7794, 0.4089, 0.7159]], "relaxed_in": "r²SCAN", "starting_structure": "a calculated one from the Open Quantum Materials Database"}, "values": {"r²SCAN_gap_without_the_coupling_eV": 2.39, "r²SCAN_gap_with_the_coupling_eV": 2.39, "valence_top_at": "near k = (0.62, 0.37, 0.04)", "conduction_bottom_at": "Γ", "valence_spin_splitting_meV": 4, "conduction_spin_splitting_meV": 0, "conduction_spin_splitting_coefficient_α_eV_Å": "under 0.05"}, "ground_state": {"method": "r²SCAN", "program": "dft", "energy_above_hull_meV_per_atom": 46, "magnetic_order": "none"}, "notes_on_the_results": {"notes": ["Without the coupling, neither edge is a threefold level that lies clear of the other bands, so no split-off energy is given.", "Spins at the valence edge: the band's two branches lie 4.3 meV apart. The edge is a valley away from the k-points at which time reversal makes them meet, so it has no linear coefficient.", "Spins at the conduction edge: the band's two branches lie within 1 meV of each other. Near Γ they have no splitting that is linear in k, or one with a coefficient under 0.05 eV Å. The fit gives about 0.007, which is too small to be resolved here."]}, "run_times": {"this_property": ["r²SCAN+SOC single point with band energies (11 atoms, 80 k-points, with a search for the band edges over many further k-points): 30 s on 16 vCPUs (Intel Xeon)."]}}